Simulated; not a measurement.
{"formula": "Cs5NiAs2", "space_group": "Cmcm", "property": "relaxed structure and formation energy", "method": {"name": "r²SCAN+rVV10", "program": "dft"}, "notes": ["A learned potential took the relaxation's first steps, and DFT finished it. No distortion of lower symmetry was looked for, except any that an order of spins or orbitals brings, so the crystal may be unstable against one.", "The hull is built from a list of measured and predicted phases of these elements, in the same method. Most of those were relaxed by a learned potential and then loosely by DFT, which in a few left the potential's cell as it was.", "In our tests the cohesive energies of 22 transition metals missed by 0.4 eV per atom on average, and a compound carries its elements' errors in proportion.", "A label such as Cs1 counts that element's sites, in the structure's order.", "The formation energy is relative to bcc Cs, ferromagnetic fcc Ni and grey As.", "Our list of phases has no other structure of this formula, so none was compared.", "r²SCAN+rVV10 can give a metal moments that are too large, or that the real one lacks, and can choose the wrong order."], "caution": "Some of these results are doubtful; see the notes after them.", "values": {"formation_energy_eV_per_atom": -0.393, "energy_above_hull_meV_per_atom": 43, "cohesive_energy_eV_per_atom": 2.26, "band_gap_eV": 0.0, "states_at_fermi_level_per_eV_per_atom": 0.1, "unenhanced_sommerfeld_coefficient_mJ_per_K2_per_mol_of_atoms": 0.23, "density_g_per_cm3": 4.49, "volume_Å3_per_atom": 40.35, "magnetic_order": "antiferromagnetic", "kind_of_order_is_decided_in_this_method": false, "net_moment_μB_per_formula_unit": 0.0, "dimensions_of_bonding": 3, "is_polar": false, "nearest_neighbours_Å": {"Ni–As": 2.29, "Cs–Ni": 3.56, "Cs–As": 3.58}, "neighbours": {"Cs1": "3 Ni (2 at 3.56 and 1 at 3.57 Å) and 8 Cs (2 at 3.90, 4 at 4.03 and 2 at 4.11 Å)", "Cs2": "4 As (1 at 3.59, 2 at 3.88 and 1 at 3.97 Å) and 1 Cs at 3.90 Å [CsAs₄ tetrahedron, uneven bonds, angles 104 to 115°]", "Cs3": "3 As at 3.58 Å, 7 Cs at 3.88 to 4.11 Å and 3 Ni (1 at 4.02 and 2 at 4.08 Å)", "Ni": "2 As at 2.29 Å (178° apart) and 3 Cs (2 at 3.56 and 1 at 3.57 Å)", "As": "1 Ni at 2.29 Å and 7 Cs at 3.58 to 3.97 Å [distorted AsNiCs₇ cube]"}, "lowest_mixture_of_other_formulas": [{"formula": "Cs3As", "space_group": "P6_3cm", "share_of_atoms": 0.75, "formation_energy_eV_per_atom": -0.464, "structure_is_from": "the Materials Project"}, {"formula": "Cs2NiAs2", "space_group": "Cmcm", "share_of_atoms": 0.156, "formation_energy_eV_per_atom": -0.561, "structure_is_from": "the Materials Project"}, {"formula": "Ni", "share_of_atoms": 0.094}], "energy_above_that_mixture_meV_per_atom": 43}, "structure": {"cell": {"a": 6.166, "b": 10.703, "c": 19.567}, "sites": [["Cs", "4c", 0, 0.1571, 0.25], ["Cs", "8f", 0, 0.1672, 0.0507], ["Cs", "8f", 0, 0.4954, 0.1509], ["Ni", "4c", 0, 0.8239, 0.25], ["As", "8f", 0, 0.1716, 0.633]], "relaxed_in": "r²SCAN+rVV10", "before_relaxation": {"source": "a calculated one, made by putting other elements into a structure from the Materials Project or the Crystallography Open Database and relaxing it with the learned potential PET-OMat", "space_group": "P6_3/mmc", "cell": {"a": 6.296, "c": 19.99}, "sites": [["Cs", "2c", "1/3", "2/3", 0.25], ["Cs", "4e", 0, 0, 0.1507], ["Cs", "4f", "1/3", "2/3", 0.0493], ["Ni", "2d", "1/3", "2/3", 0.75], ["As", "4f", "1/3", "2/3", 0.6345]]}}, "notes_on_the_results": {"notes": ["The states at the Fermi level are averaged over about 0.1 eV. Its bands overlap so little that this average may be what gives it most of them, so they and the Sommerfeld coefficient are only rough.", "The crystal's relaxation began in space group P6_3/mmc with 16 atoms in the primitive cell, and didn't keep that symmetry.", "The magnetic order is undecided, since the lowest states are too close to rank with confidence.", "Against the structure on which the magnetic orders were first compared, the lowest one's relaxation shifts atoms by up to 0.10 Å.", "It has no gap, as the valence and conduction bands overlap, by at least 0.03 eV.", "Its bands, in r²SCAN+rVV10, touch or overlap only slightly, and that functional can close a real gap."], "on_the_method": {"known_error": "On compounds with a large volume per atom in our tests, it missed measured formation enthalpies by 0.06 eV per atom and volumes by 1.7% on average. Its competing phases and elements may have used any of our builds. Put on one zero, their energies agreed within 0.13 meV per atom in nine of ten, but about one magnetic run in fifty ended in another state."}}, "run_times": {"relaxation_and_ground_state": ["The learned potential PET-OMat, first guess at the structure, which DFT may not use (16 atoms): 12 s on 4 vCPUs (Intel Xeon).", "r²SCAN+rVV10 single point, 2 runs (16 atoms): 30 s (72 k-points, light settings) and 69 s (32 k-points, spin-polarised) on 4 vCPUs (Intel Xeon).", "r²SCAN+rVV10 single point, 10 runs (spin-polarised): from 12 s (16 atoms, 72 k-points, light settings) to 58 s (32 atoms, 36 k-points, light settings) on 16 vCPUs, summing to 5.2 min.", "r²SCAN+rVV10 relaxation, 8 runs (spin-polarised): from 28 s (16 atoms, 72 k-points, 6 steps) to 4.9 min (32 atoms, 96 k-points, 2 steps) on 16 vCPUs, summing to 15 min.", "r²SCAN+rVV10 single point with band energies, 2 runs (16 atoms, 160 k-points, spin-polarised): 80 s (bands at 36 k-points) and 3.2 min (bands at 84 k-points) on 16 vCPUs (Intel Xeon).", "Together these used 6.7 vCPU-hours."]}}